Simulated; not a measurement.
{"formula": "OsB2", "space_group": "Pmmn", "property": "a first look at the mean thermal expansion and, from orthorhombic up, each axis's", "method": {"name": "quasi-harmonic phonons in a learned potential, starting from the crystal as relaxed in r²SCAN", "program": "the learned potential PET-OMat", "settings": {"potential": "PET-OMat"}, "run_in": "PET-OMat", "by_quantity": ["bulk modulus: PET-OMat, Reuss's bound at 300 K, on a structure that the potential relaxed and DFT didn't", "Grüneisen parameter: PET-OMat, quasi-harmonic to first order, on a structure that the potential relaxed and DFT didn't, at 300 K", "heat capacity: PET-OMat, quasi-harmonic to first order, at constant pressure, on a structure that the potential relaxed and DFT didn't, at 300 K", "linear thermal expansion: PET-OMat, quasi-harmonic to first order, on a structure that the potential relaxed and DFT didn't, at 300 K; a mean over directions", "mean linear thermal expansion: PET-OMat, quasi-harmonic to first order, on a structure that the potential relaxed and DFT didn't; a mean over directions"], "in_general": "The potential, not DFT, relaxes the crystal, whose phonons are calculated with it pulled and pushed. Grüneisen's relation gives the expansion, at the volume of 0 K. A potential's phonons can change erratically with strain. Which axis expands most is often wrong. The potential gives the forces and stresses. Our own scripts relax the crystal and take its compliance and force constants by finite differences, phonopy interpolates those, and the scripts sum over the modes.", "caveats": ["This first-order formula was chosen here over the full quasi-harmonic one because it matched measured expansions better, and this crystal may have been among those compared."]}, "caution": "Some of these results are doubtful; see the notes after them.", "structure": {"origin_choice": 2, "cell": {"a": 2.876, "b": 4.683, "c": 4.075}, "sites": [["Os", "2a", 0.25, 0.25, 0.1561], ["B", "4e", 0.25, 0.0557, 0.6388]], "relaxed_in": "r²SCAN", "starting_structure": "a measured one from the Crystallography Open Database"}, "values": {"mean_linear_thermal_expansion_at_300_K_by_a_learned_potential_in_10⁻⁶/K": 5.3, "mean_linear_thermal_expansion_from_300_to_1000_K_by_a_learned_potential_in_10⁻⁶/K": 7.0, "mean_Grüneisen_parameter_at_300_K_by_a_learned_potential": 1.49, "thermal_pressure_coefficient_at_300_K_by_a_learned_potential_in_MPa/K": 4.4, "Reuss_bulk_modulus_at_300_K_by_a_learned_potential_in_GPa": "276.4 (and 286.6 at 0 K without vibrations)", "heat_capacity_at_constant_pressure_at_300_K_by_a_learned_potential_in_J/(K·mol_of_atoms)": 16.8, "thermal_expansion_along_a_at_300_K_by_a_learned_potential_in_10⁻⁶/K": 6.6, "thermal_expansion_along_b_at_300_K_by_a_learned_potential_in_10⁻⁶/K": 6.4, "thermal_expansion_along_c_at_300_K_by_a_learned_potential_in_10⁻⁶/K": 2.9}, "notes_on_the_results": {"notes": ["Thermal expansion, quasi-harmonic to first order, in the learned potential PET-OMat, which learned PBE. The potential itself relaxed the crystal, to 9.29 Å³ per atom, and every value here is for that structure, which DFT didn't relax. The phonons are on a dense mesh, with the crystal pulled and pushed a little. The axes are those of its cell in Pmmn, with a = 2.89, b = 4.71 and c = 4.09 Å. The values along them are very unsure: the length of our pulls alone can part two equivalent directions by 10 × 10⁻⁶/K, as it did when hcp Zr was treated as orthorhombic. It leaves out electrons, spins, defects, melting and other changes of phase, and any anharmonicity beyond the modes' shift with strain.", "At 300 K the mean linear coefficient is 5.3 × 10⁻⁶/K: 6.6 along a, 6.4 along b and 2.9 along c. The mean coefficient is 2.0 at 100 K, 3.8 at 200 K, 6.2 at 400 K, 6.7 at 500 K, 7.3 at 700 K, 7.6 at 1000 K and 7.8 at 1300 K, and averages 7.0 from 300 to 1000 K. The modes and the stiffness are kept as at 0 K, so a real crystal's coefficient usually rises further when hot.", "At 300 K the coefficient is the mean Grüneisen parameter, 1.49, times the heat capacity, 2.96 J/(K cm³), over three times the bulk modulus, 278.9 GPa by Reuss's bound, all at the volume that zero-point motion gives at 0 K. The first two multiply to the thermal pressure coefficient, by which the pressure rises at fixed volume: 4.40 MPa/K.", "The lowest third of the modes, at 141 cm⁻¹ on average and with 98% of their kinetic energy on Os, have a Grüneisen parameter of 1.45, and add 2.5 × 10⁻⁶/K to the mean coefficient. For the middle third (522 cm⁻¹, 99% on B) those are 1.44 and 1.5, and for the highest (683 cm⁻¹, 99% on B) 1.63 and 1.3.", "If the cell were held, the thermal pressure would grow by 4.53 along a, 4.66 along b and 3.83 along c, in MPa/K. The compliances that turn that into strain, at the volume of 0 K, are S₁₁ = 2.25, S₂₂ = 2.23, S₃₃ = 1.52, S₁₂ = −0.56, S₁₃ = −0.25 and S₂₃ = −0.39 per TPa.", "Zero-point motion changes the static crystal's volume by +0.78%, and warming to 300 K by a further +0.25%. That takes the bulk modulus from the static crystal's 286.6 GPa to 276.4. The heat capacity at 300 K is 16.7 J/(K·mol of atoms) at constant volume, and 16.8 at constant pressure."], "on_the_method": {"caveats": ["The phonons are on a dense mesh, with the crystal pulled and pushed a little. The axes are those of its cell in Pmmn, with a = 2.89, b = 4.71 and c = 4.09 Å. The values along them are very unsure: the length of our pulls alone can part two equivalent directions by 10 × 10⁻⁶/K, as it did when hcp Zr was treated as orthorhombic. It leaves out electrons, spins, defects, melting and other changes of phase, and any anharmonicity beyond the modes' shift with strain."]}}, "run_times": {"this_calculation": ["The learned potential PET-OMat, relaxation (6 atoms): 11 s on 4 vCPUs (AMD EPYC).", "The learned potential PET-OMat, relaxation, and quasi-harmonic phonons in supercells (6-atom unit cell): 1.9 min on 4 vCPUs (AMD EPYC).", "Together these used 8.3 vCPU-minutes."]}}